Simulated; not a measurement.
{"formula": "BiSc6Se2S3", "space_group": "C2/m", "property": "orbital make-up of the electronic states", "method": {"name": "r²SCAN, with Löwdin's projections of the states", "program": "our DFT code", "known_error": "In our tests on 61 crystals, our DFT code and VASP agreed within 0.05 eV on a centre and 1 point on a share nine times in ten, but another choice of orbitals often changes a share by 10 to 60% of itself, and typically moves a centre by 0.1 eV, or by 0.3 for an early metal's d and 0.7 for a metal's p."}, "notes": ["Our DFT code projects the states on free atoms' orbitals, made orthogonal by Löwdin's method, and our own script averages over energy, so counts and shares are approximate.", "A shell's centre is the mean energy of the middle 80% of its filled states, over all its element's atoms, and its marks are the means around their 10% and 90% points. Its count includes its share of the bonds, so a formally empty shell has one too.", "Energies are from the Fermi level, and states are counted down to −17 eV. A shell may have gaps between its marks, so its centre is a mean and needn't be a level. Weight in a distant band can pull a mark far out, and the centre too.", "Densities of states are of both spins, and are converged to about 5%, except beside narrow peaks and in dips. Those at the Fermi level are averaged over about 0.1 eV, so beside a steep edge they take in its tail.", "The rest of the states lies in shells that aren't named, such as most elements' outer s, or in no orbital, as between the atoms. Most metals' empty p shells aren't projected on, so their neighbours' counts and shares take in part of that weight.", "The d shell of Sc is wide enough to take in part of the neighbours' states, so its weight in the filled states and at the Fermi level can be too high.", "These states are calculated without spin–orbit coupling, which would split Bi 6p and Se 4p."], "values": {"filled_shells": {"Bi 6s": {"electrons_per_atom": 1.6, "centre_eV": -11.54, "lower_mark_eV": -11.9, "upper_mark_eV": -10.2}, "Bi 6p": {"electrons_per_atom": 3.9, "centre_eV": -2.78, "lower_mark_eV": -5.4, "upper_mark_eV": -1.4}, "Sc 3d": {"electrons_per_atom": 2.0, "centre_eV": -3.13, "lower_mark_eV": null, "upper_mark_eV": -0.3}, "Se 4p": {"electrons_per_atom": 4.8, "centre_eV": -4.64, "lower_mark_eV": -6.2, "upper_mark_eV": -3.3}, "S 3p": {"electrons_per_atom": 4.7, "centre_eV": -5.74, "lower_mark_eV": -6.8, "upper_mark_eV": -4.6}}, "states_at_the_fermi_level_per_eV_per_atom": 0.42, "mean_states_per_eV_per_atom_in_ranges_from_the_fermi_level": {"−1.5 to 0 eV": 0.3, "−0.3 to 0 eV": 0.4, "0 to 0.3 eV": 0.51, "0 to 1.5 eV": 0.89}, "shares_at_the_fermi_level_percent": {"Sc 3d": 86, "Bi 6p": 3, "Se 4p": 2, "S 3p": 2, "the rest": 7}, "states_at_the_fermi_level_per_eV_per_atom_of_its_element": {"Bi 6s": 0.004, "Bi 6p": 0.13, "Sc 3d": 0.72, "Se 4p": 0.055, "S 3p": 0.034}}, "structure": {"cell": {"a": 16.826, "b": 3.802, "c": 7.757, "beta": 104.45}, "sites": [["Bi", "2a", 0, 0, 0], ["Sc", "4i", 0.1615, 0, 0.596], ["Sc", "4i", 0.1773, 0, 0.0663], ["Sc", "4i", 0.4936, 0, 0.2775], ["Se", "4i", 0.3318, 0, 0.6663], ["S", "2c", 0, 0, 0.5], ["S", "4i", 0.3341, 0, 0.1719]], "relaxed_in": "r²SCAN", "starting_structure": "a calculated one from the Alexandria database"}, "ground_state": {"method": "r²SCAN", "program": "our DFT code", "energy_above_hull_meV_per_atom": 77, "magnetic_order": "none"}, "notes_on_the_results": {"notes": ["Part of Sc 3d lies far down, among the s bands, which pull its lower mark down to −8.9 eV, so that isn't given as a value.", "Within 1.5 eV of the Fermi level the density of states, per eV and atom and averaged over about 0.1 eV, is highest (1.90) at the upper end of that range. Within 1.5 eV of the Fermi level it is lowest (0.13) at the lower end of that range."]}, "run_times": {"this_property": ["Our DFT code, r²SCAN single point with density of states (12 atoms, 500 k-points, 2,916-point k-mesh for the density of states): 86 s on 16 vCPUs (AMD EPYC)."]}}